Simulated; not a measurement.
{"formula": "GaAl2(PO4)3", "space_group": "C2", "property": "Pockels effect", "method": {"name": "r²SCAN perturbation theory for χ⁽²⁾, the Raman tensors, the Born charges and the vibrations at Γ, in a clamped cell at 0 K and at low optical frequency", "program": "The DFT code, with our own scripts for combining those by Veithen, Gonze and Ghosez's formula", "known_error": "In our tests on ten bulk crystals with gaps over 1.5 eV in r²SCAN, a main entry was typically 16% from the measured one and 0.6 to 1.3 times it, but three or four times off against films of AlN and GaN, and other entries were rougher."}, "notes": ["r is in Voigt's notation, with x, y and z along a, b and c. Symmetry gives the entries that aren't listed, and all change sign in the inverted crystal.", "Each largest value is over all polarisations of the light and directions of the field. The field's sense, which isn't given, is the one that makes r positive, and its parts' signs follow that.", "A field E changes the refractive index n by −n³rE/2.", "The electrons' and the ions' parts are given for the six largest entries only.", "The remaining notes are on the crystal's structure and ground state.", "The gap in r²SCAN is typically 20 to 30% too narrow, by our tests."], "values": {"largest_r_pm_per_V": 0.72, "largest_n3r_pm_per_V": 2.71, "largest_n3r_over_the_permittivity_along_the_field_pm_per_V": 0.56, "of_the_largest_r": {"light_polarised": "at θ = 69° from z and φ = 36° from x", "field": "at θ = 69° from z and φ = 34° from x", "electrons_part_pm_per_V": 0.43, "ions_part_pm_per_V": 0.29, "clamped_permittivity_along_the_field": 4.88, "vibrations_that_give_most": [{"frequency_cm-1": 424, "part_pm_per_V": -0.22, "kinetic_energy": "74% on O and 13% on Al"}, {"frequency_cm-1": 458, "part_pm_per_V": 0.19, "kinetic_energy": "89% on O"}]}, "of_the_largest_n3r_over_the_permittivity": {"light_polarised": "at θ = 70° from z and φ = 31° from x", "field": "at θ = 69° from z and φ = 45° from x", "refractive_index": 1.553, "r_pm_per_V": 0.72, "electrons_part_pm_per_V": 0.43, "ions_part_pm_per_V": 0.29, "clamped_permittivity_along_the_field": 4.83, "vibrations_that_give_most": [{"frequency_cm-1": 424, "part_pm_per_V": -0.28, "kinetic_energy": "74% on O and 13% on Al"}, {"frequency_cm-1": 458, "part_pm_per_V": 0.24, "kinetic_energy": "89% on O"}]}, "r_pm_per_V": {"r12": -0.55, "r41": -0.5, "r61": -0.44, "r63": -0.4, "r52": -0.35, "r22": 0.29, "r32": 0.28, "r43": 0.18}, "electrons_parts_pm_per_V": {"r12": -0.37, "r41": -0.16, "r61": -0.38, "r63": -0.16, "r52": -0.15, "r22": 0.33}, "ions_parts_pm_per_V": {"r12": -0.17, "r41": -0.34, "r61": -0.06, "r63": -0.25, "r52": -0.2, "r22": -0.03}, "refractive_indices_for_light_polarised": {"along b": 1.545, "at θ = 84° from z and φ = 0° from x": 1.555, "at θ = 6° from z and φ = 180° from x": 1.56}}, "structure": {"cell": {"a": 8.539, "b": 4.942, "c": 10.993, "beta": 90.58}, "sites": [["Ga", "2a", 0, 0.0021, 0], ["Al", "4c", 0.2304, 0.6976, 0.3329], ["P", "2b", 0, 0.0005, 0.5], ["P", "4c", 0.2292, 0.6994, 0.8322], ["O", "4c", 0.06, 0.8204, 0.3974], ["O", "4c", 0.0674, 0.7994, 0.8721], ["O", "4c", 0.1304, 0.1819, 0.55], ["O", "4c", 0.1589, 0.212, 0.0578], ["O", "4c", 0.2068, 0.3771, 0.2699], ["O", "4c", 0.2108, 0.4106, 0.7849]], "relaxed_in": "r²SCAN", "starting_structure": "a calculated one from the Materials Project"}, "ground_state": {"method": "r²SCAN", "program": "dft", "energy_above_hull_meV_per_atom": 0, "magnetic_order": "none"}, "notes_on_the_results": {"notes": ["The electrons' response keeps r²SCAN's own gap, which is about 6.0 eV on its k-mesh, though a mesh can miss the band edges. The cell is clamped, as above its acoustic resonances, so the part that a piezoelectric strain adds is left out.", "The product n³r is largest for about the same light and field as r."]}, "run_times": {"this_property": ["r²SCAN DFPT Raman tensors and χ⁽²⁾ with their ground state (18 atoms, 32 k-points, further k-points of its own for the field's response): 44 s on 16 vCPUs (Intel Xeon).", "r²SCAN DFPT Γ-point phonons, permittivity and Born charges with their ground state (18 atoms, 50 k-points, further k-points of its own for the field's response): 50 s on 16 vCPUs (Intel Xeon).", "Together these used 25 vCPU-minutes."]}}